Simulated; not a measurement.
{"formula": "Hf3Zr3AlSb2", "space_group": "P-62m", "property": "Bader charges", "method": {"name": "r²SCAN, with Bader's analysis of the density", "program": "our DFT code", "known_error": "In our tests on over 100 crystals, our DFT code's and VASP's mean charges of an element differed by 0.01 e in the median, and by about 0.3 e at most, in perchlorates, where our DFT code's match a calculation with all the electrons."}, "notes": ["A Bader charge is not an oxidation state: in a salt it's usually smaller, and in an alloy it also counts how the atoms share the space.", "Our own script averages the atoms' charges, and gives any maximum of the density on a bond between two like atoms of a non-metal or metalloid to those atoms.", "Electrons between the atoms, as in an electride, count as an atom's unless the density has a maximum there.", "The values leave out spin–orbit coupling."], "values": {"mean_charges_e": {"Hf": 0.85, "Zr": 0.91, "Al": -1.53, "Sb": -1.87}, "mean_basin_volumes_Å3": {"Hf": 19.8, "Zr": 17.6, "Al": 21.9, "Sb": 31.2}}, "structure": {"cell": {"a": 7.59, "c": 3.94}, "sites": [["Hf", "3f", 0.3985, 0, 0], ["Zr", "3g", 0.7542, 0, 0.5], ["Al", "1a", 0, 0, 0], ["Sb", "2d", "1/3", "2/3", 0.5]], "relaxed_in": "r²SCAN", "starting_structure": "a calculated one from the Open Quantum Materials Database"}, "ground_state": {"method": "r²SCAN", "program": "our DFT code", "energy_above_hull_meV_per_atom": 95, "magnetic_order": "none"}, "notes_on_the_results": {"notes": ["The remaining notes are on the crystal's structure and ground state.", "The crystal lies 95 meV per atom above another structure of this formula, one from OQMD in space group P-62m too but with its atoms arranged differently."]}, "run_times": {"this_property": ["Our DFT code, r²SCAN single point with Bader charges (9 atoms, 637 k-points): 49 s on 4 vCPUs (AMD EPYC)."]}}